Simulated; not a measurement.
{"material": "PbHf₀.₅Ti₀.₅O₃/NaTaO₃ on DyScO₃(001)", "family": "junctions of perovskite oxides", "design": {"substrate": "DyScO3", "face": "001", "first": "PbHf0.5Ti0.5O3", "second": "NaTaO3"}, "junction": "PbHf₀.₅Ti₀.₅O₃/NaTaO₃ on DyScO₃(001)", "structure": "perovskite", "substrate": "DyScO₃", "face": "(001)", "method": {"program": "dft", "version": "0.2.0 for most permittivities and relaxations of superlattices", "settings": "PAW at 520 eV. Each layer is relaxed in r²SCAN as a strained bulk crystal. Its band edges are those of a dielectric-dependent hybrid, which is PBE0 with its share of exact exchange set once to the inverse of the layer's electronic permittivity in r²SCAN. r²SCAN adds the shifts from a finer k-mesh and from spin–orbit coupling. The potentials at the atoms of an r²SCAN superlattice line up the two layers, whose middles are held while the interfaces relax, and the barriers are the mean of its two interfaces'."}, "check_against_measurements": {"summary": "The barrier for holes was compared with five measured junctions (Schafranek et al., 2011; Treske et al., 2015; Baniecki et al., 2017; Kim et al., 2019; Hoffmann et al., 2026), which are too few for a verdict. Two of the five are photoemission values that their authors think 0.3 and 0.4 eV too small, and two more junctions were left out since laboratories disagree. Its mean error was 0.58 eV in a value, more than the measured values' mean size of 0.34 eV, and 0.43 eV in a change between two junctions, which beats predicting no change (0.73 eV) only through one of the five. Two barriers calculated as 1.1 eV were measured as 0.16 and 0.30 eV, and one calculated as −0.54 eV as 0.15 eV. HSE06, which hadn't been chosen beforehand, did better on the same five, with 0.37 eV in a value and 0.16 eV in a change. The barrier for electrons did worse than predicting no change, with a mean error of 1.2 eV on six junctions, whose values were derived from valence offsets and gaps, or from tunnelling fits that their authors call underestimates (Kim et al., 2017 and 2019; Cho et al., 2021). Alloys and the gaps are unchecked.", "properties": {"barrier for holes": {"bar": "missed, with too few cases, an error in a change of 0.43 eV, against a bar of 0.35 and 0.73 for predicting no change, and an error in a value of 0.58 eV, against a bar of 0.17", "least_change_taken_as_resolved": "0.75 eV"}}, "failed": {"barrier for electrons": "an error in a change of 0.83 eV, against a bar of 0.13 and 0.27 for predicting no change"}}, "warnings": "An alloy is one small ordered cell, the interfaces are undoped, and the atoms don't vibrate. Whether a layer could be grown, or would relax its strain, separate or take another structure, is untested. Each bulk layer keeps a centre of inversion, so a ferroelectric is calculated unpolarised. The superlattice's free planes can polarise. In five junctions with a titanate, barring their moves in the plane changed the r²SCAN line-up by up to 0.05 eV. Relaxed in the DFT code's r²SCAN, eleven alloys' lattice constants lay from 0.1% below to 0.8% above the interpolated ones, so an alloy's strains can be out by that much. Two B cations in equal amounts are in rock-salt order, whose gap may be far from a random alloy's. The layers share an AO plane at one interface and a BO₂ plane at the other, and the barriers are the mean of the two. Those planes leave no charge even where the cations' valences differ, so any electron gas is left out.", "definitions": "The barrier for electrons is the second layer's conduction edge less the first's, and that for holes is the first's valence edge less the second's. Of the four methods, the last is the result, and the only one that the check against measurements speaks of. The substrate only sets the lattice in the plane. Strain is positive under tension, against a lattice that in an alloy is interpolated linearly between calculated ones.", "barriers_from_the_first_layer_into_the_second_eV": {"r²SCAN": {"electrons": -0.125, "holes": 0.717}, "HSE06": {"electrons": -0.226, "holes": 0.995}, "dielectric-dependent hybrid": {"electrons": -0.048, "holes": 1.222}, "that hybrid with spin–orbit coupling": {"electrons": -0.073, "holes": 1.219}}, "calculated_alignment": "between straddling and staggered, as one barrier is under 0.1 eV", "layers": [{"material": "PbHf₀.₅Ti₀.₅O₃", "is_an_ordered_model_of_an_alloy": true, "strains_along_the_cell_vectors_in_the_plane_percent": [-2.14, -2.14], "principal_strains_in_the_plane_percent": [-2.14, -2.14], "strain_along_the_growth_percent": 2.23, "mean_bonds_A": {"Hf–O": 2.072, "Ti–O": 1.964}, "mean_B_O_B_angles_degrees": {"in the plane": 160.5, "across the plane": 174.4}, "electronic_permittivity_r2scan": 6.63, "share_of_exact_exchange": 0.151, "orbitals_of_the_edges_r2scan": {"valence": {"O 2p": 0.743, "Pb 6s": 0.249}, "conduction": {"O 2p": 0.018, "Hf 5d": 0.174, "Ti 3d": 0.783, "Pb 6p": 0.024}}, "gap_eV": {"r²SCAN": 2.449, "HSE06": 3.248, "dielectric-dependent hybrid": 3.248, "that hybrid with spin–orbit coupling": 3.155}, "structure_before_relaxing_A": {"symbols": ["O", "O", "O", "O", "O", "O", "O", "O", "O", "O", "O", "O", "Hf", "Ti", "Ti", "Hf", "Pb", "Pb", "Pb", "Pb"], "cell": [[5.567, 0.0, 0.0], [0.0, 5.567, 0.0], [0.0, 0.0, 8.151337]], "positions": [[1.252575, 1.530925, -0.20377], [4.036075, 1.252575, 0.20377], [1.530925, 4.314425, -0.20377], [4.314425, 4.036075, 0.20377], [0.278369, 0.0, 2.037834], [2.505131, 2.7835, 2.037834], [1.530925, 1.252575, 4.279438], [4.314425, 1.530925, 3.871899], [1.252575, 4.036075, 4.279438], [4.036075, 4.314425, 3.871899], [-0.278369, 0.0, 6.113503], [3.061869, 2.7835, 6.113503], [0.0, 0.0, 0.0], [2.7835, 2.7835, 0.0], [0.0, 0.0, 4.075669], [2.7835, 2.7835, 4.075669], [2.7835, 0.0, 2.037834], [0.0, 2.7835, 2.037834], [2.7835, 0.0, 6.113503], [0.0, 2.7835, 6.113503]]}, "structure_after_relaxing_A": {"symbols": ["O", "O", "O", "O", "O", "O", "O", "O", "O", "O", "O", "O", "Hf", "Ti", "Ti", "Hf", "Pb", "Pb", "Pb", "Pb"], "cell": [[5.567, 0.0, 0.0], [0.0, 5.567, 0.0], [-0.006405, -0.03714, 8.225664]], "positions": [[1.190556, 1.63335, 8.223298], [3.898417, 1.199093, 0.075433], [1.662179, 4.330767, 8.15023], [4.370039, 3.89651, 0.002366], [0.065313, -0.084487, 2.101415], [2.714984, 2.849417, 2.011417], [1.583337, 1.09444, 4.115198], [4.448881, 1.565837, 4.037398], [1.111714, 3.964023, 4.188265], [3.977258, 4.43542, 4.110466], [5.495282, 0.047347, 6.124249], [2.845611, 2.680443, 6.214247], [0.0, 0.0, -0.0], [2.7835, 2.7835, 0.0], [-0.003202, -0.01857, 4.112832], [2.780298, 2.76493, 4.112832], [2.764519, -0.034385, 2.060723], [0.015779, 2.799315, 2.052108], [2.796077, -0.002755, 6.16494], [-0.022184, 2.730545, 6.173555]]}}, {"material": "NaTaO₃", "is_an_ordered_model_of_an_alloy": false, "strains_along_the_cell_vectors_in_the_plane_percent": [1.4, 1.4], "principal_strains_in_the_plane_percent": [1.4, 1.4], "strain_along_the_growth_percent": -0.29, "mean_bonds_A": {"Ta–O": 1.988}, "mean_B_O_B_angles_degrees": {"in the plane": 161.3, "across the plane": 157.2}, "electronic_permittivity_r2scan": 4.75, "share_of_exact_exchange": 0.211, "orbitals_of_the_edges_r2scan": {"valence": {"O 2p": 0.997}, "conduction": {"O 2p": 0.009, "Ta 5d": 0.991}}, "gap_eV": {"r²SCAN": 3.042, "HSE06": 4.017, "dielectric-dependent hybrid": 4.422, "that hybrid with spin–orbit coupling": 4.301}, "structure_before_relaxing_A": {"symbols": ["O", "O", "O", "O", "O", "O", "O", "O", "O", "O", "O", "O", "Ta", "Ta", "Ta", "Ta", "Na", "Na", "Na", "Na"], "cell": [[5.567, 0.0, 0.0], [0.0, 5.567, 0.0], [0.0, 0.0, 7.70038]], "positions": [[1.252575, 1.530925, -0.192486], [4.036075, 1.252575, 0.192486], [1.530925, 4.314425, -0.192486], [4.314425, 4.036075, 0.192486], [0.278385, 0.0, 1.925095], [2.505115, 2.7835, 1.925095], [1.252575, 1.530925, 4.042675], [4.036075, 1.252575, 3.657704], [1.530925, 4.314425, 4.042675], [4.314425, 4.036075, 3.657704], [-0.278385, 0.0, 5.775285], [3.061885, 2.7835, 5.775285], [0.0, 0.0, 0.0], [2.7835, 2.7835, 0.0], [0.0, 0.0, 3.85019], [2.7835, 2.7835, 3.85019], [2.7835, 0.0, 1.925095], [0.0, 2.7835, 1.925095], [2.7835, 0.0, 5.775285], [0.0, 2.7835, 5.775285]]}, "structure_after_relaxing_A": {"symbols": ["O", "O", "O", "O", "O", "O", "O", "O", "O", "O", "O", "O", "Ta", "Ta", "Ta", "Ta", "Na", "Na", "Na", "Na"], "cell": [[5.567, 0.0, 0.0], [0.0, 5.567, 0.0], [0.0, 0.0, 7.742715]], "positions": [[1.267348, 1.514942, 7.46909], [4.050848, 1.268558, 0.273625], [1.516152, 4.298442, 7.46909], [4.299652, 4.052058, 0.273625], [0.387028, 0.048594, 1.935679], [2.396472, 2.832094, 1.935679], [1.267348, 1.514942, 4.144982], [4.050848, 1.268558, 3.597733], [1.516152, 4.298442, 4.144982], [4.299652, 4.052058, 3.597733], [5.179972, -0.048594, 5.807036], [3.170528, 2.734906, 5.807036], [0.0, 0.0, 0.0], [2.7835, 2.7835, 0.0], [0.0, 0.0, 3.871357], [2.7835, 2.7835, 3.871357], [2.816403, -0.089495, 1.935679], [-0.032903, 2.694005, 1.935679], [2.750597, 0.089495, 5.807036], [0.032903, 2.872995, 5.807036]]}}], "superlattice": {"thicknesses_A": {"NaTaO₃": 21.3, "PbHf₀.₅Ti₀.₅O₃": 26.7}, "atoms_held": [1, 3, 6, 8, 11, 14, 17, 20, 23, 26, 29, 31, 34, 36, 39, 42, 45, 48, 51, 53, 56, 59, 63, 66, 70, 73, 76, 79, 82, 85, 89, 92, 95, 98, 102, 105, 108, 111, 115, 118], "structure_before_relaxing_A": {"symbols": ["O", "O", "O", "O", "O", "O", "O", "O", "O", "O", "O", "O", "O", "O", "O", "O", "O", "O", "O", "O", "O", "O", "O", "O", "O", "O", "O", "O", "O", "O", "O", "O", "O", "Ta", "Ta", "Ta", "Ta", "Ta", "Ta", "Ta", "Ta", "Ta", "Ta", "Ta", "Na", "Na", "Na", "Na", "Na", "Na", "Na", "Na", "Na", "Na", "Na", "O", "O", "O", "O", "O", "O", "O", "O", "O", "O", "O", "O", "O", "O", "O", "O", "O", "O", "O", "O", "O", "O", "O", "O", "O", "O", "O", "O", "O", "O", "O", "O", "O", "O", "O", "O", "O", "O", "O", "Hf", "Hf", "Hf", "Ti", "Ti", "Ti", "Ti", "Ti", "Ti", "Ti", "Hf", "Hf", "Hf", "Pb", "Pb", "Pb", "Pb", "Pb", "Pb", "Pb", "Pb", "Pb", "Pb", "Pb", "Pb", "Pb"], "cell": [[5.567, 0.0, 0.0], [0.0, 5.567, 0.0], [-0.020816, -0.120705, 48.025874]], "positions": [[1.246532, 1.394237, 47.752249], [1.267348, 1.514942, 7.46909], [1.267348, 1.514942, 15.211805], [4.050848, 1.268558, 8.01634], [4.050848, 1.268558, 15.759055], [1.495336, 4.177737, 47.752249], [1.516152, 4.298442, 7.46909], [1.516152, 4.298442, 15.211805], [4.299652, 4.052058, 8.01634], [4.299652, 4.052058, 15.759055], [0.387028, 0.048594, 1.935679], [0.387028, 0.048594, 9.678394], [0.387028, 0.048594, 17.421109], [2.396472, 2.832094, 1.935679], [2.396472, 2.832094, 9.678394], [2.396472, 2.832094, 17.421109], [1.267348, 1.514942, 4.144982], [1.267348, 1.514942, 11.887697], [1.267348, 1.514942, 19.630412], [4.050848, 1.268558, 3.597733], [4.050848, 1.268558, 11.340448], [4.050848, 1.268558, 19.083163], [1.516152, 4.298442, 4.144982], [1.516152, 4.298442, 11.887697], [1.516152, 4.298442, 19.630412], [4.299652, 4.052058, 3.597733], [4.299652, 4.052058, 11.340448], [4.299652, 4.052058, 19.083163], [5.179972, 5.518406, 5.807036], [5.179972, 5.518406, 13.549751], [3.170528, 2.734906, 5.807036], [3.170528, 2.734906, 13.549751], [3.170528, 2.734906, 21.292466], [0.0, 0.0, 0.0], [0.0, 0.0, 7.742715], [0.0, 0.0, 15.48543], [2.7835, 2.7835, 7.742715], [2.7835, 2.7835, 15.48543], [0.0, 0.0, 3.871357], [0.0, 0.0, 11.614072], [0.0, 0.0, 19.356787], [2.7835, 2.7835, 3.871357], [2.7835, 2.7835, 11.614072], [2.7835, 2.7835, 19.356787], [2.816403, 5.477505, 1.935679], [2.816403, 5.477505, 9.678394], [2.816403, 5.477505, 17.421109], [5.534097, 2.694005, 1.935679], [5.534097, 2.694005, 9.678394], [5.534097, 2.694005, 17.421109], [2.750597, 0.089495, 5.807036], [2.750597, 0.089495, 13.549751], [0.032903, 2.872995, 5.807036], [0.032903, 2.872995, 13.549751], [0.032903, 2.872995, 21.292466], [1.19536, 1.661205, 23.346516], [1.188955, 1.624065, 31.57218], [1.18255, 1.586925, 39.797844], [3.896816, 1.189808, 23.424315], [3.890411, 1.152668, 31.649979], [3.884006, 1.115528, 39.875643], [3.898417, 1.199093, 0.075433], [1.666983, 4.358622, 23.273448], [1.660578, 4.321482, 31.499112], [1.654173, 4.284342, 39.724776], [4.368438, 3.887225, 23.351248], [4.362033, 3.850085, 31.576912], [4.355628, 3.812945, 39.802576], [4.370039, 3.89651, 0.002366], [0.063712, 5.473228, 25.450297], [0.057307, 5.436088, 33.675961], [0.050902, 5.398948, 41.901625], [2.713383, 2.840132, 25.360299], [2.706978, 2.802992, 33.585963], [2.700573, 2.765852, 41.811627], [1.581736, 1.085155, 27.46408], [1.575331, 1.048015, 35.689744], [1.568926, 1.010875, 43.915408], [4.44728, 1.556552, 27.38628], [4.440875, 1.519412, 35.611944], [4.43447, 1.482272, 43.837608], [1.110113, 3.954738, 27.537147], [1.103708, 3.917598, 35.762811], [1.097303, 3.880458, 43.988475], [3.975657, 4.426135, 27.459348], [3.969252, 4.388995, 35.685012], [3.962847, 4.351855, 43.910676], [5.500086, 0.075202, 21.247467], [5.493681, 0.038062, 29.473131], [5.487276, 0.000922, 37.698795], [5.480871, -0.036218, 45.924459], [2.84401, 2.671158, 29.563129], [2.837605, 2.634018, 37.788793], [2.8312, 2.596878, 46.014457], [-0.001601, -0.009285, 23.348882], [-0.008006, -0.046425, 31.574546], [-0.014411, -0.083565, 39.80021], [2.781899, 2.774215, 23.348882], [2.775494, 2.737075, 31.574546], [2.769089, 2.699935, 39.80021], [2.7835, 2.7835, 0.0], [-0.004803, -0.027855, 27.461714], [-0.011208, -0.064995, 35.687378], [-0.017613, -0.102135, 43.913042], [2.778697, 2.755645, 27.461714], [2.772292, 2.718505, 35.687378], [2.765887, 2.681365, 43.913042], [2.762918, -0.04367, 25.409605], [2.756513, -0.08081, 33.635269], [2.750108, 5.44905, 41.860933], [0.014178, 2.79003, 25.40099], [0.007773, 2.75289, 33.626654], [0.001368, 2.71575, 41.852318], [2.800881, 0.0251, 21.288158], [2.794476, -0.01204, 29.513822], [2.788071, -0.04918, 37.739486], [2.781666, -0.08632, 45.96515], [5.543215, 2.72126, 29.522437], [5.53681, 2.68412, 37.748101], [5.530405, 2.64698, 45.973765]]}, "structure_after_relaxing_A": {"symbols": ["O", "O", "O", "O", "O", "O", "O", "O", "O", "O", "O", "O", "O", "O", "O", "O", "O", "O", "O", "O", "O", "O", "O", "O", "O", "O", "O", "O", "O", "O", "O", "O", "O", "Ta", "Ta", "Ta", "Ta", "Ta", "Ta", "Ta", "Ta", "Ta", "Ta", "Ta", "Na", "Na", "Na", "Na", "Na", "Na", "Na", "Na", "Na", "Na", "Na", "O", "O", "O", "O", "O", "O", "O", "O", "O", "O", "O", "O", "O", "O", "O", "O", "O", "O", "O", "O", "O", "O", "O", "O", "O", "O", "O", "O", "O", "O", "O", "O", "O", "O", "O", "O", "O", "O", "O", "Hf", "Hf", "Hf", "Ti", "Ti", "Ti", "Ti", "Ti", "Ti", "Ti", "Hf", "Hf", "Hf", "Pb", "Pb", "Pb", "Pb", "Pb", "Pb", "Pb", "Pb", "Pb", "Pb", "Pb", "Pb", "Pb"], "cell": [[5.567, 0.0, 0.0], [0.0, 5.567, 0.0], [-0.020816, -0.120705, 48.025874]], "positions": [[1.347047, 1.334727, 47.81637], [1.267348, 1.514942, 7.46909], [1.248116, 1.535023, 15.204542], [4.050848, 1.268558, 8.01634], [4.028325, 1.249419, 15.739066], [1.49379, 4.127304, 47.809872], [1.516152, 4.298442, 7.46909], [1.532386, 4.321283, 15.237419], [4.299652, 4.052058, 8.01634], [4.319505, 4.03627, 15.759798], [0.330307, 0.013378, 1.916881], [0.387028, 0.048594, 9.678394], [0.354374, 0.10843, 17.414698], [2.489266, 2.816148, 1.908814], [2.396472, 2.832094, 9.678394], [2.427375, 2.805844, 17.422181], [1.243173, 1.525698, 4.097685], [1.267348, 1.514942, 11.887697], [1.209874, 1.568699, 19.614088], [4.016992, 1.218629, 3.606058], [4.050848, 1.268558, 11.340448], [4.010457, 1.249818, 19.151554], [1.544498, 4.313345, 4.111532], [1.516152, 4.298442, 11.887697], [1.541932, 4.346505, 19.503943], [4.345727, 4.002029, 3.622333], [4.299652, 4.052058, 11.340448], [4.306149, 4.044702, 19.101101], [5.193675, 5.508223, 5.802378], [5.179972, 5.518406, 13.549751], [3.153103, 2.714779, 5.800206], [3.170528, 2.734906, 13.549751], [3.035091, 2.822182, 21.328234], [-0.054334, -0.005002, 0.007072], [0.0, 0.0, 7.742715], [-0.018924, -0.030136, 15.479672], [2.7835, 2.7835, 7.742715], [2.76325, 2.749931, 15.488964], [-0.027949, 0.05168, 3.871318], [0.0, 0.0, 11.614072], [-0.030704, -0.026994, 19.335395], [2.785304, 2.842485, 3.852611], [2.7835, 2.7835, 11.614072], [2.741739, 2.76454, 19.390124], [2.74411, 5.574636, 1.868898], [2.816403, 5.477505, 9.678394], [2.779989, 5.44275, 17.403324], [5.524455, 2.751037, 1.882676], [5.534097, 2.694005, 9.678394], [5.524069, 2.652987, 17.418271], [2.74084, 0.133203, 5.789972], [2.750597, 0.089495, 13.549751], [0.031747, 2.905244, 5.788487], [0.032903, 2.872995, 13.549751], [-0.027309, 2.849927, 21.453253], [1.231235, 1.632589, 23.178864], [1.188955, 1.624065, 31.57218], [1.176231, 1.593186, 39.786216], [3.899211, 1.204223, 23.463249], [3.890411, 1.152668, 31.649979], [3.884439, 1.119258, 39.885456], [4.123935, 1.310458, 0.132857], [1.638776, 4.340094, 23.283587], [1.660578, 4.321482, 31.499112], [1.656297, 4.291223, 39.735196], [4.325123, 3.928082, 23.503881], [4.362033, 3.850085, 31.576912], [4.352988, 3.817309, 39.828981], [4.298307, 4.0671, 0.103302], [0.136506, 5.533409, 25.466446], [0.057307, 5.436088, 33.675961], [0.105664, 5.440904, 41.915068], [2.619727, 2.749627, 25.36591], [2.706978, 2.802992, 33.585963], [2.680426, 2.736912, 41.822013], [1.591961, 1.074193, 27.532095], [1.575331, 1.048015, 35.689744], [1.572376, 1.016161, 43.996583], [4.443791, 1.544925, 27.385278], [4.440875, 1.519412, 35.611944], [4.451486, 1.486657, 43.84271], [1.109782, 3.945753, 27.536807], [1.103708, 3.917598, 35.762811], [1.119944, 3.9025, 44.024887], [3.991485, 4.408353, 27.412175], [3.969252, 4.388995, 35.685012], [3.989602, 4.343322, 43.857237], [5.338395, -0.09997, 21.299107], [5.471079, 0.005324, 29.477035], [5.487276, 0.000922, 37.698795], [5.435685, -0.091093, 45.980028], [2.857227, 2.684981, 29.565512], [2.837605, 2.634018, 37.788793], [2.976598, 2.630809, 46.010957], [-0.004814, 0.017467, 23.374804], [-0.008006, -0.046425, 31.574546], [-0.020107, -0.083953, 39.803108], [2.797464, 2.796268, 23.363695], [2.775494, 2.737075, 31.574546], [2.760052, 2.697191, 39.814882], [2.696342, 2.798177, 0.034396], [0.008515, -0.016399, 27.468107], [-0.011208, -0.064995, 35.687378], [-0.046449, -0.103537, 43.919147], [2.780363, 2.758389, 27.465716], [2.772292, 2.718505, 35.687378], [2.756539, 2.682977, 43.941835], [2.768469, -0.007434, 25.433984], [2.756513, -0.08081, 33.635269], [2.710655, 5.454464, 41.872021], [0.038272, 2.808778, 25.395629], [0.007773, 2.75289, 33.626654], [-0.015723, 2.704467, 41.863565], [2.761296, 0.050583, 21.487132], [2.811844, -0.013494, 29.522132], [2.788071, -0.04918, 37.739486], [2.679678, -0.066222, 45.997489], [5.547293, 2.740279, 29.522735], [5.53681, 2.68412, 37.748101], [5.460114, 2.666827, 45.994314]]}}, "run_times": ["r²SCAN relaxation of a strained layer in the DFT code, 4 runs (20 atoms): 26 to 154 s each on 16 vCPUs (AMD EPYC, Intel Xeon).", "r²SCAN bands and permittivity of a strained layer in the DFT code, 2 runs (20 atoms): 103 to 195 s each on 16 vCPUs (Intel Xeon).", "r²SCAN, HSE06, dielectric-dependent hybrid and spin–orbit levels of a strained layer in the DFT code, 2 runs (20 atoms): 109 to 261 s each on 16 vCPUs (AMD EPYC, Intel Xeon).", "r²SCAN relaxation of the superlattice (120 atoms): 368 s on 16 vCPUs (Intel Xeon)."]}